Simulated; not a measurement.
{"formula": "CrO3", "space_group": "Pnma", "property": "electric field gradients and quadrupole couplings", "method": {"name": "r²SCAN+rVV10", "program": "dft", "known_error": "In our tests on 74 crystals, 83 quadrupole couplings of various elements lay typically 10% from the measured ones, and within 25% four times in five, though small ones can be far off."}, "notes": ["The gradients are for atoms at rest. Vzz is the tensor's principal value of largest size. A coupling is the size of eQVzz/h, for the isotope's tabulated quadrupole moment Q (Stone, IAEA, INDC(NDS)-0833, 2021). A site's number counts its element's sites in the structure's order.", "The remaining notes are on the crystal's structure and ground state.", "The gap in r²SCAN+rVV10 is typically 20 to 30% too narrow, by our tests."], "caution": "Some of these results are doubtful; see the notes after them.", "values": {"sites": {"Cr": {"Vzz_1e21_V_per_m2": -3.93, "asymmetry": 0.19, "isotope": "53Cr", "quadrupole_coupling_size_MHz": 14.2, "highest_NQR_line_MHz": 7.16}, "O1": {"Vzz_1e21_V_per_m2": -7.43, "asymmetry": 0.87, "Vzz_axis": "along b", "isotope": "17O", "quadrupole_coupling_size_MHz": 4.6, "highest_NQR_line_MHz": 1.24}, "O2": {"Vzz_1e21_V_per_m2": -5.87, "asymmetry": 0.29, "Vzz_axis": "at 74° to its shortest bond (to Cr)", "isotope": "17O", "quadrupole_coupling_size_MHz": 3.64, "highest_NQR_line_MHz": 1.07}}}, "structure": {"cell": {"a": 5.573, "b": 7.77, "c": 5.006}, "sites": [["Cr", "4c", 0.2366, 0.25, 0.0595], ["O", "4c", 0.0305, 0.25, 0.3165], ["O", "8d", 0.1988, 0.088, 0.8786]], "relaxed_in": "r²SCAN+rVV10", "starting_structure": "a calculated one from the Materials Project"}, "ground_state": {"method": "r²SCAN+rVV10", "program": "dft", "energy_above_hull_meV_per_atom": 64, "magnetic_order": "none"}, "notes_on_the_results": {"notes": ["By Löwdin's projections, O1's p orbital along the axis of Vzz holds 1.71 electrons, and the two across it 1.54 each on average; O2's p orbital along the axis of Vzz holds 1.59 electrons, and the two across it 1.44 each on average. These counts move charge from anions to cations, so they compare only between sites with like neighbours, and to about 0.03 electron. In our tests an imbalance of under 0.2 electron followed the gradient poorly.", "Where the asymmetry is near 1, Vzz's sign and axis say little.", "The remaining notes are on the crystal's structure and ground state.", "The crystal's relaxation began in space group Pna2_1 with 16 atoms in the primitive cell, and ended within 0.03 Å of the higher symmetry of space group Pnma.", "Another structure of this formula, one from the Materials Project in space group Ama2, lies 21 meV per atom below the crystal."]}, "run_times": {"this_property": ["r²SCAN+rVV10 single point with electric field gradients (16 atoms, 180 k-points): 26 s on 4 vCPUs (Intel Xeon).", "r²SCAN+rVV10 single point (16 atoms, 180 k-points): 50 s on 4 vCPUs (Intel Xeon).", "Together these used 5.1 vCPU-minutes."]}}